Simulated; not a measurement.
{"formula": "Cu2HgI4", "space_group": "I-42m", "property": "Pockels effect", "method": {"name": "r²SCAN perturbation theory for χ⁽²⁾, the Raman tensors and the Born charges, and r²SCAN+rVV10 finite displacements for the vibrations at Γ, in a clamped cell at 0 K and at low optical frequency", "program": "The DFT code, with our own scripts for combining those by Veithen, Gonze and Ghosez's formula", "known_error": "In our tests on three crystals whose gaps in r²SCAN are under 1.5 eV, CdSe's r was 0.9 times the measured one, GaAs's 1.4 times, and CuCl's had the wrong sign."}, "notes": ["r is in Voigt's notation, with x, y and z along a, b and c. Symmetry gives the entries that aren't listed, and all change sign in the inverted crystal.", "Each largest value is over all polarisations of the light and directions of the field. The field's sense, which isn't given, is the one that makes r positive, and its parts' signs follow that.", "A field E changes the refractive index n by −n³rE/2.", "Copper's filled 3d levels lie too high in r²SCAN, which often makes the gap far too narrow, so the electrons' response may be several times too large.", "The tests that give the known error had no compound of Hg.", "The values leave out spin–orbit coupling.", "The remaining notes are on the crystal's structure and ground state.", "r²SCAN binds monovalent Cu in halides too weakly against divalent Cu and the metal, by 0.3 to 0.5 eV for each Cu atom in our tests against measurement. So it makes the real CuCl, CuBr and CuI unstable, and halides with less Cu too stable.", "r²SCAN+rVV10 puts Cu's and Ag's filled d levels too high, so such a compound's gap is typically 1 to 2 eV too narrow, and can close.", "With spin–orbit coupling a gap in r²SCAN+rVV10 is usually too narrow, so it needn't be nearer the real one than the gap without."], "structure": {"cell": {"a": 6.03, "c": 12.348}, "sites": [["Cu", "4d", 0, 0.5, 0.25], ["Hg", "2a", 0, 0, 0], ["I", "8i", 0.2273, 0.2273, 0.3692]], "relaxed_in": "r²SCAN+rVV10", "starting_structure": "a measured one from the Crystallography Open Database"}, "values": {"largest_r_pm_per_V": 14.5, "largest_n3r_pm_per_V": 239, "largest_n3r_over_the_permittivity_along_the_field_pm_per_V": 26.2, "of_the_largest_r": {"light_polarised": "at θ = 53° from z and φ = 45° from x", "field": "at θ = 57° from z and φ = 45° from x", "electrons_part_pm_per_V": 8.72, "ions_part_pm_per_V": 5.75, "clamped_permittivity_along_the_field": 9.19, "vibrations_that_give_most": [{"frequency_cm-1": 115, "part_pm_per_V": 2.22, "kinetic_energy": "44% on I, 30% on Cu and 26% on Hg"}, {"frequency_cm-1": 52, "part_pm_per_V": 1.68, "kinetic_energy": "55% on Hg and 43% on I"}, {"frequency_cm-1": 36, "part_pm_per_V": 0.99, "kinetic_energy": "45% on Hg, 36% on I and 19% on Cu"}]}, "r_pm_per_V": {"r41": 12.7, "r63": 12.1}, "electrons_parts_pm_per_V": {"r41": 7.49, "r63": 7.71}, "ions_parts_pm_per_V": {"r41": 5.25, "r63": 4.39}, "refractive_indices_for_light_polarised": {"across c": 2.532, "along c": 2.569}}, "measured": ["Measured on Cu2HgI4 (I-42m): refractive index 2.168 (film, at 1064 nm)."], "ground_state": {"method": "r²SCAN+rVV10", "program": "dft", "energy_above_hull_meV_per_atom": 5, "magnetic_order": "none"}, "notes_on_the_results": {"notes": ["The electrons' response keeps r²SCAN's own gap, which is about 0.9 eV on its k-mesh, though a mesh can miss the band edges. The cell is clamped, as above its acoustic resonances, so the part that a piezoelectric strain adds is left out.", "The product n³r is largest for about the same light and field as r.", "The ratio of n³r to the clamped permittivity along the field is largest for about the same light and field as r."]}, "run_times": {"this_property": ["r²SCAN DFPT Raman tensors and χ⁽²⁾ with their ground state (7 atoms, 4×4×4 k-mesh, 8×8×8 k-mesh for the density and further k-points of its own for the field's response): 6.2 min on 16 vCPUs (AMD EPYC).", "r²SCAN+rVV10 finite-difference Γ-point phonons with their ground state (7 atoms, 5×5×5 k-mesh): 46 s on 16 vCPUs (AMD EPYC).", "r²SCAN DFPT permittivity and Born charges with their ground state (7 atoms, 5×5×5 k-mesh, 7×7×7 k-mesh for the density and further k-points of its own for the field's response): 41 s on 16 vCPUs (AMD EPYC).", "Together these used 2.0 vCPU-hours."]}}